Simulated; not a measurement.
{"formula": "LaBiCu2O2Te2", "space_group": "P4mm", "property": "Pockels effect", "method": {"name": "r²SCAN perturbation theory for χ⁽²⁾, the Raman tensors, the Born charges and the vibrations at Γ, in a clamped cell at 0 K and at low optical frequency", "program": "The DFT code, with our own scripts for combining those by Veithen, Gonze and Ghosez's formula", "known_error": "The error of these figures isn't known, since our tests against measurement counted no such run."}, "notes": ["Copper's filled 3d levels lie too high in r²SCAN, which often makes the gap far too narrow, so the electrons' response may be several times too large.", "Where a cation has a lone pair, as Pb, Bi and Sn can, r²SCAN can greatly overstate the polar distortion, as it did in PbTiO₃ and Sn₂P₂S₆.", "The remaining notes are on the crystal's structure and ground state.", "r²SCAN puts Cu's and Ag's filled d levels too high, so such a compound's gap is typically 0.6 to 1.1 eV too narrow, and can close.", "With spin–orbit coupling a gap in r²SCAN is usually too narrow, so it needn't be nearer the real one than the gap without."], "caution": "Some of these results are doubtful; see the notes after them.", "structure": {"cell": {"a": 4.113, "c": 9.483}, "sites": [["La", "1a", 0, 0, 0], ["Bi", "1b", 0.5, 0.5, 0.2513], ["Cu", "2c", 0.5, 0, 0.6305], ["O", "2c", 0.5, 0, 0.1307], ["Te", "1a", 0, 0, 0.4556], ["Te", "1b", 0.5, 0.5, 0.8058]], "relaxed_in": "r²SCAN", "starting_structure": "a calculated one from the Open Quantum Materials Database"}, "values": {"largest_r_pm_per_V": null, "largest_n3r_pm_per_V": null, "largest_n3r_over_the_permittivity_along_the_field_pm_per_V": null}, "ground_state": {"method": "r²SCAN", "program": "dft", "energy_above_hull_meV_per_atom": 60, "magnetic_order": "none"}, "notes_on_the_results": {"notes": ["This run failed a check, so its figures are only in these notes, as calculated, and aren't given as values. In r²SCAN the gap is only 0.24 eV, under our limit of 0.3 eV, below which a response of third order may be far off. In r²SCAN the least direct gap is only 0.31 eV, under our limit of 0.7 eV, below which a response of third order depends strongly on the gap, and may not be converged. A polar vibration, at 12 cm⁻¹, is too near zero to tell whether the crystal would distort, since for such a vibration a real frequency under 20 cm⁻¹ can't be told from an imaginary one. That vibration's kinetic energy is 59% Bi and 31% Te. The polar vibrations' springs are so weak, above all that of the one at 12 cm⁻¹, that an error of 0.06 eV/Å² in the force constants could change the result by more than a quarter.", "The electrons' response keeps r²SCAN's own gap, which is about 0.3 eV on its k-mesh, though a mesh can miss the band edges. The cell is clamped, as above its acoustic resonances, so the part that a piezoelectric strain adds is left out.", "r in pm/V, with its electrons' and its ions' parts in brackets, and x, y and z along a, b and c: r₅₁ = −445 (−22.5, −422), r₁₃ = −13.4 (−15.9, +2.47), r₃₃ = +8.47 (+4.77, +3.70), and symmetry gives the rest.", "The largest coefficient for any polarisation of the light and direction of the field is 445 pm/V, for light polarised at θ = 45° from z, at any φ, and a field at θ = 90° and at the light's φ. The clamped permittivity along that field is 931.", "Of that coefficient, taken as positive, the electrons give +22.5 pm/V and the ions +422. The ions' largest part comes from the vibration at 12 cm⁻¹ (+415 pm/V, with its kinetic energy 59% on Bi and 31% on Te). With the force constants stiffer by an assumed error of 0.06 eV/Å², the largest r would be about 257 pm/V. With them as much softer, it could change far more.", "The electrons' refractive index n at low frequency is 3.896 for light polarised across c and 3.274 along it. A field E changes the refractive index n by −n³rE/2.", "The product n³r reaches 20496 pm/V, for about the same light and field as r.", "The ratio of n³r to the clamped permittivity along the field reaches 73.1 pm/V, for light polarised at θ = 57° from z, at any φ, and a field at θ = 9° and at the light's φ. There n is 3.674, the clamped permittivity is 46.7, and r is 68.8 pm/V, of which the electrons give +12.7 pm/V and the ions +56.1. The ions' largest part comes from the vibration at 12 cm⁻¹ (+57.9 pm/V, with its kinetic energy 59% on Bi and 31% on Te). With the force constants stiffer by an assumed error of 0.06 eV/Å², the r in the largest n³r over the permittivity would be about 42.7 pm/V. With them as much softer, it could change far more.", "Spin–orbit coupling, which this response leaves out, closes the crystal's calculated gap, and if it closes the real one these values don't hold.", "The remaining notes are on the crystal's structure and ground state.", "In a separate calculation of its elastic constants at 0 K, a strain lowered the structure's energy, so it came out mechanically unstable. These values are for it undistorted."]}, "run_times": {"this_property": ["r²SCAN DFPT Raman tensors and χ⁽²⁾ with their ground state (8 atoms, 108 k-points, 2,420-point k-mesh for the density and further k-points of its own for the field's response): 11 min on 16 vCPUs (AMD EPYC).", "r²SCAN DFPT Γ-point phonons, permittivity and Born charges with their ground state (8 atoms, 256 k-points, 2,904-point k-mesh for the density and further k-points of its own for the field's response): 2.4 min on 16 vCPUs (Intel Xeon).", "r²SCAN DFPT Γ-point phonons with their ground state (8 atoms, 968 k-points): 2.1 min on 16 vCPUs (Intel Xeon).", "Together these used 4.0 vCPU-hours."]}}